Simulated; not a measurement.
{"material": "amorphous Ge₈Se₅₀Te₄₂", "nominal_atomic_percent": {"Ge": 8.0, "Se": 50.0, "Te": 42.0}, "how_its_cells_were_made": "A learned potential (a NEP) cooled 6 melts of about 100 atoms (starting temperature 1200 K) at 0.7 K/ps, under 0.3 GPa, and another, PET-MAD, annealed them. VASP, in r²SCAN+rVV10 without spin, then relaxed each glass's atoms and volume at 0 K. The melts were cooled under a load, which was chosen to bring six trial glasses near their measured densities. So fast a quench leaves more disorder than a real glass has, and the composition may really crystallise or unmix.", "cell": "Number 2 of 5. One cell's values scatter about the glass's.", "atoms_in_the_cell": {"Ge": 8, "Se": 50, "Te": 42}, "structure": {"method": "A learned potential's quench, last relaxed in r²SCAN+rVV10 by our DFT code.", "cubic_cell_side_angstrom": 14.804, "positions_angstrom": {"Ge": [[1.05, 2.68, 7.89], [4.84, 11.33, 10.46], [11.32, 11.05, 8.75], [9.51, 8.21, 8.06], [7.73, 9.98, 12.48], [4.42, 5.47, 14.41], [9.06, 4.88, 8.39], [14.1, 11.65, 6.39]], "Se": [[11.12, 5.27, 7.19], [0.47, 10.24, 7.89], [2.24, 5.13, 0.45], [3.27, 13.92, 8.57], [10.39, 10.35, 4.01], [7.52, 8.96, 5.14], [5.91, 4.11, 0.83], [5.31, 8.43, 5.26], [2.16, 8.26, 5.06], [12.22, 12.75, 7.31], [8.82, 0.74, 13.02], [5.46, 10.8, 12.71], [10.95, 12.03, 10.91], [0.84, 13.36, 5.82], [5.07, 8.15, 2.06], [6.35, 12.43, 7.04], [7.77, 7.72, 11.76], [9.59, 14.42, 5.4], [8.83, 0.87, 10.61], [13.62, 10.11, 4.62], [4.19, 12.88, 6.47], [2.23, 1.96, 5.9], [13.34, 7.34, 2.18], [13.11, 6.3, 4.25], [5.1, 13.73, 9.96], [12.65, 9.08, 9.06], [1.02, 2.0, 13.31], [0.24, 4.89, 7.25], [4.53, 5.32, 12.04], [14.13, 1.11, 8.19], [8.55, 9.77, 14.71], [9.23, 10.53, 7.71], [14.48, 3.1, 1.88], [12.43, 11.5, 0.95], [5.17, 7.74, 14.53], [9.21, 0.16, 1.79], [10.66, 7.39, 6.17], [2.71, 8.55, 11.07], [8.51, 11.77, 11.15], [11.02, 0.63, 9.96], [7.61, 6.77, 8.29], [10.74, 8.1, 10.07], [13.66, 12.72, 10.56], [9.87, 4.39, 10.59], [1.6, 11.89, 0.65], [7.94, 2.89, 7.71], [9.21, 4.13, 0.17], [14.11, 14.31, 2.77], [5.88, 9.75, 9.03], [12.33, 6.47, 12.24]], "Te": [[11.17, 2.97, 13.73], [7.0, 14.51, 5.47], [4.11, 3.22, 2.42], [2.64, 1.14, 11.53], [8.41, 12.64, 1.05], [13.81, 13.54, 12.89], [11.25, 5.98, 1.16], [11.09, 13.16, 14.32], [14.37, 9.99, 12.8], [2.74, 11.52, 2.83], [12.11, 12.49, 3.29], [6.84, 13.82, 13.04], [4.74, 0.23, 14.39], [7.15, 1.45, 2.71], [2.26, 11.03, 10.59], [13.64, 1.43, 12.09], [5.26, 10.71, 1.98], [8.32, 4.87, 4.07], [4.67, 2.43, 6.39], [1.19, 6.5, 13.35], [14.18, 3.88, 4.28], [2.55, 3.36, 9.93], [12.11, 8.64, 13.59], [2.08, 7.14, 9.03], [13.94, 0.46, 5.51], [5.22, 14.31, 2.23], [3.87, 9.17, 7.4], [9.08, 7.12, 2.65], [1.41, 9.25, 14.71], [6.81, 4.08, 11.84], [5.83, 3.09, 9.29], [3.26, 5.41, 3.87], [13.47, 4.9, 13.92], [10.24, 3.09, 3.04], [8.57, 7.07, 14.22], [14.77, 8.26, 6.21], [11.87, 3.18, 9.52], [14.25, 5.86, 9.5], [10.52, 1.96, 5.65], [8.09, 11.33, 3.82], [4.89, 5.2, 6.09], [12.74, 1.26, 1.33]]}}, "density": {"method": "The volume that VASP's r²SCAN+rVV10 gave after the learned potential's quench.", "known_error": "It was about 4% under the measured density in 32 chalcogenide glasses and films.", "g_per_cm3": 5.06}, "thermal_conductivity": {"method": "Calculated by the harmonic theory of Allen and Feldman, in r²SCAN+rVV10 without spin, by our plane-wave PAW DFT code. That relaxed the cell's atoms again at its volume, to 0.003 eV/Å, and found its force constants by perturbation theory, at 300 eV and Γ. They were interpolated to 4×4×4 wavevectors. The long-ranged forces of the Born charges are left out in this cell, where the filled and empty levels at that k-point, which may be a defect's, lie within 0.5 eV, and the levels there are smeared by 0.05 eV. A mode's diffusivity sums its couplings to the others by the heat flux, and we gave that sum's delta function a Gaussian's standard deviation of 0.3 meV, which is four spacings of the lower half of the modes. The modes have Bose–Einstein statistics, and the structure is frozen at every temperature. Anharmonicity, the long free paths of sound waves, any electrons' heat and a film's interfaces are left out.", "known_error": "It usually reads low, and it failed its check on changes. For about 35 chalcogenide glasses and films at room temperature, it gave a median of about 0.75 of the measured value, and 0.6 to 1.15 for eight in ten. Most bulk selenides read about 0.7, as did Ge₂Sb₂Te₅, the best-measured film, while one laboratory's films and two Te-rich glasses mostly read high. It followed the changes among bulk Ge–Ga–Se glasses, but among like tellurides it did worse than assuming none. Other temperatures are unchecked, and many such glasses soften or crystallise below 600 K.", "at_300_k_w_per_m_k": 0.137, "along_x_y_and_z_at_300_k_w_per_m_k": [0.139, 0.142, 0.13], "by_temperature_w_per_m_k": {"100 K": 0.129, "150 K": 0.134, "200 K": 0.136, "250 K": 0.136, "300 K": 0.137, "400 K": 0.137, "500 K": 0.138, "600 K": 0.138}}, "notes_on_the_results": {"remarks": ["One melt gave no relaxation. The relaxation stalled."]}, "run_times": ["r²SCAN+rVV10 relaxation, perturbation theory and Allen–Feldman sums in our DFT code (100 atoms): 2,856 s on 16 vCPUs (AMD EPYC)."]}